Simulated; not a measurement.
{"material": "amorphous C₈₃Si₁₇ at 2.318 g/cm³", "nominal_atomic_percent": {"C": 83.0, "Si": 17.0}, "how_its_cells_were_made": "Learned potentials (NEPs) cooled 6 melts of about 100 atoms (starting temperature 4200 to 4400 K) at 150 K/ps, at the stated density. Of several coolings of each, the amorphous one of lowest energy was annealed by the learned potential PET-MAD. The amorphous ones were 3 from NEP89. VASP, in r²SCAN+rVV10 without spin, then relaxed each glass's atoms at 0 K. Springs hindered gas molecules from forming while it was hot. The density is an input. So fast a quench leaves far more dangling bonds than a real film has, and the composition may really crystallise or unmix.", "cell": "Number 3 of 3. One cell's values scatter about the glass's.", "atoms_in_the_cell": {"C": 83, "Si": 17}, "structure": {"method": "A learned potential's quench, last relaxed in r²SCAN+rVV10 by our DFT code.", "cubic_cell_side_angstrom": 10.184, "positions_angstrom": {"C": [[7.88, 7.29, 1.75], [3.79, 5.43, 2.78], [4.37, 6.47, 6.83], [9.25, 6.4, 8.04], [6.77, 6.57, 6.66], [8.36, 9.59, 8.85], [9.76, 3.96, 5.17], [1.42, 7.28, 6.82], [6.77, 6.53, 3.87], [6.76, 4.73, 0.41], [9.98, 8.78, 0.5], [5.06, 8.46, 0.58], [6.94, 3.22, 0.25], [9.28, 3.7, 0.84], [7.99, 6.75, 5.97], [6.23, 0.53, 8.84], [0.2, 3.16, 1.48], [10.18, 2.06, 2.38], [8.0, 5.35, 9.88], [2.95, 7.03, 4.23], [8.03, 6.06, 8.68], [5.81, 7.05, 8.87], [2.07, 6.89, 3.01], [3.38, 3.04, 3.17], [5.81, 9.9, 3.93], [1.2, 8.7, 4.09], [9.2, 6.85, 6.7], [9.26, 4.95, 0.17], [7.01, 0.13, 3.2], [3.43, 9.18, 3.21], [8.25, 2.79, 0.6], [8.29, 1.52, 1.22], [7.98, 6.9, 4.58], [7.31, 3.16, 4.87], [8.93, 1.38, 2.45], [0.13, 7.77, 4.71], [8.69, 8.61, 10.02], [9.26, 0.55, 4.69], [0.18, 7.31, 6.05], [5.32, 9.62, 1.58], [5.52, 6.4, 4.54], [1.43, 7.01, 8.27], [2.8, 9.46, 0.75], [0.27, 5.62, 10.01], [9.08, 7.64, 2.48], [7.73, 1.16, 6.46], [1.9, 4.46, 6.24], [1.18, 1.75, 3.0], [5.04, 2.64, 4.79], [1.33, 8.24, 2.63], [3.75, 2.4, 4.35], [4.32, 4.04, 2.5], [6.11, 3.36, 4.03], [4.8, 9.53, 3.01], [5.79, 4.06, 2.85], [7.61, 7.86, 0.46], [4.49, 6.73, 8.25], [2.54, 9.08, 2.17], [0.25, 6.38, 8.82], [8.34, 0.65, 3.52], [1.53, 3.6, 1.54], [4.23, 6.27, 3.83], [2.13, 2.79, 2.58], [2.77, 8.55, 4.47], [8.56, 3.67, 4.87], [6.97, 6.29, 2.44], [5.51, 6.53, 5.99], [6.84, 6.52, 8.06], [6.55, 5.08, 1.92], [5.52, 2.0, 6.03], [0.74, 4.25, 5.65], [9.17, 7.39, 3.92], [6.14, 7.74, 10.09], [6.99, 2.17, 5.93], [7.42, 0.54, 0.81], [9.0, 0.7, 6.03], [5.73, 2.6, 10.14], [2.55, 5.92, 2.22], [0.0, 8.23, 1.81], [3.7, 8.34, 0.2], [6.68, 10.16, 1.81], [5.21, 1.44, 9.28], [7.32, 0.27, 9.57]], "Si": [[4.67, 2.61, 7.72], [6.97, 9.89, 7.41], [1.25, 9.84, 9.93], [2.34, 2.8, 7.28], [1.59, 9.08, 7.7], [1.91, 5.23, 0.65], [9.85, 0.22, 7.65], [5.43, 10.14, 5.73], [4.11, 0.75, 0.59], [3.26, 9.49, 6.07], [4.04, 3.16, 0.77], [3.03, 6.87, 9.36], [5.17, 4.42, 9.32], [2.7, 6.2, 6.0], [0.88, 0.44, 4.28], [0.74, 1.85, 8.95], [2.56, 1.43, 5.48]]}}, "density": {"method": "It's an input.", "g_per_cm3": 2.32}, "pressure": {"method": "The static pressure at that density, in r²SCAN+rVV10 by our DFT code.", "known_error": "It was within 1.5 GPa of VASP's in 19 films. It depends on the quench, and isn't a prediction of a deposited film's stress.", "gpa": -3.5}, "thermal_conductivity": {"method": "Calculated by the harmonic theory of Allen and Feldman, in r²SCAN+rVV10 without spin, by our plane-wave PAW DFT code. That relaxed the cell's atoms again at its volume, to 0.003 eV/Å, and found its force constants by perturbation theory, at 500 eV and the k-point (¼, ¼, ¼). They were interpolated to 4×4×4 wavevectors. The long-ranged forces of the Born charges are left out in this cell, where the filled and empty levels at that k-point, which may be a defect's, lie within 0.5 eV, and the levels there are smeared by 0.05 eV. A mode's diffusivity sums its couplings to the others by the heat flux, and we gave that sum's delta function a Gaussian's standard deviation of 2.3 meV, which is four spacings of the lower half of the modes. The modes have Bose–Einstein statistics, and the structure is frozen at every temperature. Anharmonicity, the long free paths of sound waves, any electrons' heat and a film's interfaces are left out.", "known_error": "It failed its check, and can read far too low. For 17 films of silicon nitride, silicon and carbon at room temperature, it gave a median 0.7 of the measured value, and 0.4 to 1.0 for eight in ten. It told them apart no better than one constant does. Hydrogenated silicon came out at a third of the measured value, and a bulk diamond-like carbon at under a tenth. Three carbon films read 0.8 to 1.5 at room temperature, and 0.4 to 0.9 at 100 K.", "cautions": ["Some of these results are doubtful; see the notes after them."], "at_300_k_w_per_m_k": 1.34, "along_x_y_and_z_at_300_k_w_per_m_k": [1.77, 0.817, 1.42], "by_temperature_w_per_m_k": {"100 K": 0.429, "150 K": 0.724, "200 K": 0.975, "250 K": 1.18, "300 K": 1.34, "400 K": 1.56, "500 K": 1.7, "600 K": 1.79}, "notes_on_the_results": {"cautions": ["In this cell, halving or doubling the Gaussian changes the value at 100 K by 13%."]}}, "notes_on_the_results": {"remarks": ["3 of the 6 melts ended with crystallites or stacked layers, and are left out."]}, "run_times": ["r²SCAN+rVV10 relaxation, perturbation theory and Allen–Feldman sums in our DFT code (100 atoms): 385 s on 16 vCPUs (AMD EPYC)."]}